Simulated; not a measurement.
{"what": "Modifying a surface, as before an etch: added HCl, on a rearranged form of bare anatase TiO₂(001)", "coverage": "4 HCl molecules in the cell, which is 3.1 per nm², or 4/9 for each (1×1) cell of the unreconstructed face", "series": "The coverage changes, through 1, 2, 4, 7, 9 and 14 in the cell.", "method": "Plane-wave PAW DFT in our DFT code, with a smooth cutoff centred on 570 eV, a Γ-centred 2×2 mesh, a dipole correction, and Gaussian smearing of 0.02 eV, extrapolated to zero. Slabs and gases were relaxed in r²SCAN+rVV10. RPBE, rev-vdW-DF2 and HSE06 are single points on the r²SCAN+rVV10 structures and lattice, and of those only rev-vdW-DF2 has dispersion. The cell keeps the untreated lattice, so a modified layer can be strained. Energies have no zero-point, thermal or spin–orbit terms, and none is a barrier. Each slab's energy had a search for lower electronic states, spin-polarised ones included (a lighter one in HSE06). Each gas is the lowest of a few shapes, in each functional's own lowest spin, which needn't be the measured ground state.", "starting_surface": "Ti₃₆O₇₂, over 128.3 Å². The slab was cut from the bulk crystal, with 4 trilayers, of which the lowest 2 are held. Its back is bare and relaxed. This slab is the plain cut, which leaves out any reconstruction of the real clean face. An adsorbate can open its strained Ti–O–Ti bridges. All that, and any count in its name, describes the surface as it was first made. A further search with nothing added, on learned potentials and then in DFT, found a rearranged form, which is the start here. Its energy against the first, in eV a cell, is -0.79 in r²SCAN+rVV10, -2.06 in RPBE and -0.95 in rev-vdW-DF2. Back bonds broken: 8 Ti–O. New ones: 3 Ti–O. Atoms other than H, N, O, S and halogens that lie over 1.2 Å from the first places that they best match: 2 Ti (up to 2.6 Å). Its top, from which heights count, lies 1.7 Å above the first form's. A real surface needn't have this form.", "search": "Basin hopping with short anneals, on the learned potentials PET-MAD-XS and PET-MAD-S (1.6), which have no spin, tried 6,502 structures, with the added atoms on the surface, in its bonds and beneath it. From the lowest, 200 more were tried on another learned potential. The lowest from a search that began on the surface as it was first made was a start and a candidate too. The lowest structures at a neighbouring coverage (after a further search) and with other added elements were also tried here, first on a learned potential. The surface's own atoms could move, but none was added or lost. A structure didn't count if a molecule had come off (but for a hydride that hydrogen bonds hold), if two like added atoms had bonded, if one lay among the held atoms, or if it stood over 6 Å above the starting top. DFT calculated 21 of them and relaxed 16, with PET-MAD-S choosing the optimiser's steps. The lowest in this cell needn't be the real surface's form, nor one that it can reach.", "known_errors": "This surface's values haven't been checked against measurements. On elemental metals, r²SCAN+rVV10 overbound 14 measured adatoms by a mean 12% of their bonds (0.41 eV), and RPBE erred by 5%. Against nine measured enthalpies of reactions among main-group gases, the bare electronic energies were off by a mean 2% (0.16 eV) in r²SCAN+rVV10, 8% in RPBE, 5% in rev-vdW-DF2 and 2% in HSE06. Against four of tungsten's fluorides, which also lack spin–orbit coupling, r²SCAN+rVV10 overbound by a mean 7% (0.9 eV). Removal energies haven't been checked against measurements, and aren't etch rates. They can jump by several eV between coverages, with how well the hole heals. Of about 1,600 whose remaining atoms another calculation also reached, a fifth were over 10% lower with the rest in its lowest known form. RPBE's removal energies can be far below the others'. In one test each on Si, TiN and HfO₂, relaxing the slabs in RPBE at its own volume raised them by 1, 5 and 19% (up to 0.65 eV), which closed under a fifth of that difference. A second search, twice as hard and from another seed, ended over 0.05 eV a cell above or below the first in 3 of 78 plain overlayers, and in 33 of 76 rebuilt layers. Those 33 differed by a median 3% of the mean reaction energy (0.04 eV), and four by over 10%. On the same structures and one k-point, VASP differed from our DFT code by a mean 0.7% in both 173 reaction energies (0.01 eV) and 100 removal energies (0.03 eV). Lower structures can still have been missed. A rebuilt layer's shift of levels depends on the structure that its search ended in, which all the methods share. In 76 such layers a second search moved it by a mean 22% (0.24 eV) in r²SCAN+rVV10, and by up to 2 eV, with a change of sign. It moved 78 plain overlayers' shifts by a mean 4%, and seven of those by 0.05 to 0.5 eV.", "lowest_structure_in_r²SCAN+rVV10": "Back bonds broken in the cell: 4. Added atoms that lie beneath a neighbour, other than H on N, O or a halogen: 0. Atoms other than H, N, O, S and halogens that lie over 1.2 Å from the starting places that they best match: 2 Ti (up to 2.3 Å). Still whole: 0 of the 4 HCl. New bonds among the surface's own atoms: 6 Ti–O. These changes count from the rearranged start. Of the back bonds of the surface as it was first made it breaks fewer (3), so some may only undo that rearrangement. Formed, and still on the surface: 1 H₂O (1 bonded to an atom of the surface).", "reaction_energies_eV (negative is downhill)": [{"reaction": "HCl(g) → HCl(surface, split or whole)", "mean_from_the_starting_surface": {"r²SCAN+rVV10": -1.76, "RPBE": -0.76, "rev-vdW-DF2": -1.48, "HSE06": -1.41}, "methods_on_its_sign": "they agree", "mean_from_2_to_4_in_the_cell": {"r²SCAN+rVV10": -1.63, "RPBE": -0.01, "rev-vdW-DF2": -1.26, "HSE06": -0.95}}], "taking_off_an_atom": {"about": "The energy to take one atom of the surface into the gas, alone or with ligands from within 5 Å. PET-MAD-S ranked up to 12 unlike atoms that have enough within that reach, mostly with only their own and the nearest others, and DFT relaxed what the easiest of those left behind. That had no further search, so each value is an upper bound on its reaction's energy in this cell. A lone atom was taken from a modified site. Bonds and moves are net changes, since a like atom can drop into the hole. Only these products were tried.", "from_this_surface": [{"leaves_as": "H₂O(g)", "its_unpaired_electrons_in_r²SCAN+rVV10": 0, "energy_eV": {"r²SCAN+rVV10": 1.27, "RPBE": 0.51, "rev-vdW-DF2": 1.08, "HSE06": 1.0}, "methods_on_the_sign": "they agree", "bonds_cut": {"Ti–O": 1}, "its_ligands": "It had 2 of its 2 ligands already.", "atoms_tried": 12, "largest_move_of_the_rest_Å": 0.32}]}, "the_modified_layer": {"about": "All in r²SCAN+rVV10, as means over each group. For the surface's own atoms, two numbers are the values before and after the modification. Bonds are judged by distance. A back bond joins two of the starting surface's atoms, other than H and terminal groups, and counts as broken once it's 25% longer or another atom has gone into it. ICOHP (more negative for a stronger covalent bond, and not a bond energy) and the bond order ICOBI come from our DFT code's own, still provisional projection, and compare only between bonds of the same elements. Bader's charges are left out where their basins are in doubt. Löwdin's depend on the projection, and show only trends.", "added_atoms": [{"atoms": "3 Cl, bonded to 1 Ti", "height_over_those_Å": 2.2, "Bader_charge_e": -0.6, "Löwdin_charge_e": -0.34, "Cl–Ti": {"length_Å": 2.304, "ICOHP_eV": -3.95, "ICOBI": 0.77}}, {"atoms": "1 Cl, bonded to 2 Ti", "height_over_those_Å": 1.4, "Bader_charge_e": -0.64, "Löwdin_charge_e": -0.37, "Cl–Ti": {"length_Å": 2.535, "range_Å": [2.32, 2.75], "ICOHP_eV": -2.61, "ICOBI": 0.45}}, {"atoms": "4 H, bonded to 1 O", "height_over_those_Å": 0.31, "Bader_charge_e": 0.63, "Löwdin_charge_e": 0.39, "H–O": {"length_Å": 0.98, "ICOHP_eV": -9.07, "ICOBI": 0.71}}], "lowest_and_highest_added_atom_over_the_starting_top_Å": [-0.86, 0.18], "mean_distance_to_the_nearest_like_added_atom_Å": {"Cl": 4.13, "H": 2.75}, "the_surface's_atoms": [{"atoms": "2 O, bonded to 1 H of the added atoms", "rise_Å": -0.03, "Bader_charge_e": [-1.11, -1.13], "change_of_Löwdin_charge_e": 0.05, "back_bonds_an_atom": {"before": 2.0, "kept": 1.0, "broken": 1.0}, "kept_back_bonds": {"to": "Ti", "length_Å": [1.843, 1.748], "ICOHP_eV": [-5.75, -7.27], "ICOBI": [0.944, 1.252]}}, {"atoms": "1 O, bonded to 2 H of the added atoms", "rise_Å": 1.33, "Bader_charge_e": [-1.11, -1.22], "change_of_Löwdin_charge_e": 0.05, "back_bonds_an_atom": {"before": 2.0, "kept": 1.0, "broken": 1.0}, "kept_back_bonds": {"to": "Ti", "length_Å": [2.277, 2.102], "ICOHP_eV": [-2.31, -2.9], "ICOBI": [0.351, 0.391]}}, {"atoms": "5 Ti, bonded to 1 Cl of the added atoms", "rise_Å": -0.27, "Bader_charge_e": [2.29, 2.29], "change_of_Löwdin_charge_e": -0.07, "back_bonds_an_atom": {"before": 4.6, "kept": 4.0, "broken": 0.6, "new": {"O": 0.4}}, "kept_back_bonds": {"to": "O", "length_Å": [1.924, 1.913], "ICOHP_eV": [-4.8, -4.79], "ICOBI": [0.77, 0.74]}}], "broken_back_bonds_in_the_cell": 4}, "levels_eV": {"about": "The edges are the highest filled and lowest empty levels on the mesh, from the vacuum over the top face. The whole slab's are often states of its untreated back, so the upper half's take only levels with a third or more of their weight above about the starting slab's middle, and can jump by 1 eV or more as a level crosses that share. They are a thin slab's, which may be surface states, and aren't the bulk's ionisation energy or electron affinity.", "edges": {"r²SCAN+rVV10": {"before": {"whole_slab": [-7.1, -4.71], "upper_half": [-7.31, -4.43]}, "after": {"whole_slab": [-7.87, -5.54], "upper_half": [-8.21, -5.54]}}, "HSE06": {"before": {"whole_slab": [-7.83, -4.29], "upper_half": [-8.03, -4.0]}, "after": {"whole_slab": [-8.64, -5.18], "upper_half": [-8.87, -5.18]}}}, "rise_of_the_vacuum_level_over_the_held_atoms'_potential": {"r²SCAN+rVV10": 0.77, "RPBE": 0.77, "rev-vdW-DF2": 0.68, "HSE06": 0.81}}, "other_structures": {"others_that_r²SCAN+rVV10_relaxed_to_within_0.01_to_0.2_eV_a_cell": 4, "some_with_other_sites_or_bonds (which needn't be the next lowest)": [{"r²SCAN+rVV10_energy_above_this_one_eV_a_cell": 1.77, "added_atoms": "4 H bonded to 1 O; 3 Cl bonded to 1 Ti; 1 Cl bonded to 2 Ti. Broken bonds of the surface's own: 0. New ones: 1."}]}, "structure": {"about": "Relaxed in r²SCAN+rVV10, in Cartesian Å, and without its 81 deepest atoms.", "cell": [[11.325, 0.0, 0.0], [0.0, 11.325, 0.0], [0.0, 0.0, 28.0]], "added": ["H 2.49 1.76 12.03", "Cl 3.48 9.65 12.01", "H 3.26 0.38 11.91", "Cl 0.15 2.24 11.88", "Cl 7.60 9.78 11.84", "H 0.05 4.21 11.57", "H 7.56 0.41 11.55", "Cl 3.76 4.04 10.99"], "others": ["O 3.29 1.34 11.68", "O 7.53 1.33 11.23", "O 11.32 5.13 11.22", "O 7.58 3.97 10.28", "O 11.31 7.72 10.22", "O 7.53 7.32 10.16", "O 11.30 11.13 10.11", "O 3.81 7.49 10.05", "Ti 7.55 2.26 9.75", "Ti 3.77 9.35 9.74", "Ti 0.00 6.01 9.71", "Ti 7.53 8.99 9.71", "Ti 11.32 1.49 9.68", "Ti 3.78 1.64 9.66", "O 3.90 11.26 9.62", "Ti 3.76 5.84 9.53", "Ti 7.57 5.59 9.48", "Ti 11.30 9.38 9.48", "O 9.49 1.98 9.30", "O 5.69 9.35 9.30", "O 5.63 2.05 9.28", "O 1.85 1.92 9.28", "O 9.37 9.40 9.24", "O 1.87 5.68 9.22", "O 1.91 9.39 9.21", "O 9.47 5.68 9.20", "O 5.65 5.60 9.18"]}, "run_times": ["r²SCAN+rVV10 relaxation of the starting surface in our DFT code, with other functionals' single points, 2 runs (108 atoms): 575 to 1,186 s each on 16 vCPUs (AMD EPYC, AMD EPYC 9755).", "r²SCAN+rVV10 relaxations of a gas in our DFT code, with other functionals' single points, 2 runs (2 to 3 atoms): 291 to 800 s each on 8 vCPUs (AMD EPYC).", "relaxations with the treatment undone, on the learned potential PET-MAD-S (1.6): 31 s on 16 vCPUs (AMD EPYC 9755).", "HSE06 single points in our DFT code, from r²SCAN+rVV10's states, 2 runs (108 to 116 atoms): 47 to 87 s each on one H100.", "basin hopping on the learned potentials PET-MAD-XS and PET-MAD-S (1.6), 3 runs (116 atoms): 1,811 to 2,647 s each on 16 vCPUs (AMD EPYC, Intel Xeon).", "random changes to structures, with no calculation: 9 s on 4 vCPUs (Intel Xeon).", "relaxations with a learned potential, and not DFT, 4 runs (116 atoms): 2 to 16 s each on one shared H100.", "r²SCAN+rVV10 relaxations of a coverage's candidates in our DFT code, with other functionals' single points (116 atoms): 5,717 s on 16 vCPUs (Intel Xeon 6975P-C).", "r²SCAN+rVV10 relaxations of the surfaces that products leave behind, in our DFT code, with other functionals' single points (113 atoms): 1,372 s on 16 vCPUs (Intel Xeon 6975P-C)."]}